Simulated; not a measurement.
{"material": "monolayer WSe₂ on IrTe₂", "family": "contacts to monolayer semiconductors", "design": {"channel": "WSe2", "contact": "IrTe2", "face": null}, "system": "monolayer WSe₂ on IrTe₂", "channel": "WSe₂", "contact": "IrTe₂", "contact_structure": "1T", "contact_face": "(0001)", "method": "One unstrained sheet on a slab of the contact, relaxed in r²SCAN+rVV10 by our DFT code, with 0.1 eV of Gaussian smearing, from a structure that the learned potential PET-MAD had chosen and relaxed. The free sheet's HSE06 band edges, with spin–orbit shifts from r²SCAN in VASP, are placed by the electrostatic potential at the sheet's innermost atoms. The values are the cells' weighted mean.", "check_against_measurements": {"summary": "Against published spectra of 18 monolayers on clean conductors (such as those of Bruix et al.), hole barriers were 0.20 eV off (root mean square, and 0.64 at worst), and the change from one channel to another 0.13 eV off, while three monolayer transistors' electron barriers (Xing et al. and Liu et al.) were 0.16 to 0.63 eV under the calculated ones. The change from one contact to another is much less sure: in those spectra it was 0.23 eV off, no better than predicting no change (0.20), and in devices, mostly of thicker flakes that were calculated as one sheet, it was 0.34 eV off against 0.42, a gain that rests on one laboratory's series, with only 5 of 14 large calculated changes measured at half their size or more. One more measured contact gave no result, as its relaxation didn't settle. A later comparison, with one spectrum each of MoSSe, WSSe, PtTe₂, phosphorene, arsenene and PbI₂ (such as that of Sakano et al.), was worse: their hole barriers were 0.38 eV off (0.73 for phosphorene), and a change of channel 0.41 eV, against 0.73 for predicting none. Beyond those, only the dichalcogenides of Mo and W, PtSe₂, InSe and GaSe were compared. The other properties, the metallic compounds and most of the other contacts weren't.", "properties": {"electron barrier": {"bar": "missed, with an error of 0.23 eV in a change of contact in spectra, against 0.20 for predicting no change, though it met the bar in devices and, over all the spectra, for a change of channel", "least_change_taken_as_resolved": "0.45 eV"}, "hole barrier": {"bar": "missed, with an error of 0.23 eV in a change of contact in spectra, against 0.20 for predicting no change, though it met the bar in devices and, over all the spectra, for a change of channel", "least_change_taken_as_resolved": "0.45 eV"}}, "failed": {"a barrier's change between two contacts, against spectra": "an error in a change of 0.23 eV, against a bar of 0.40 and 0.20 for predicting no change, though it beat that against devices"}}, "limits": "This is an ideal, clean and static contact to an undoped sheet, unlike a metal that is evaporated straight onto one. The free sheet's edges are moved rigidly, which leaves out the contact's screening of the gap and the mixing of their states. Barriers read from transistors can be far lower. Only Fe, Co and Ni have spin, and no charge density wave is looked for. The sheet can shift one thin slab's work function by up to about 0.3 eV.", "definitions": "The electron barrier is the sheet's conduction edge less the Fermi level, and the hole barrier the Fermi level less its valence edge. The spacing is between the two facing planes of atoms. The work of separation parts the two without letting either relax.", "free_sheet": {"lattice_A": [3.299, 3.299], "ionisation_energy_eV": 5.229, "electron_affinity_eV": 3.48}, "values": {"electron_barrier_eV": 1.212, "hole_barrier_eV": 0.537, "work_function_of_slab_underside_eV": 5.086, "vacuum_level_change_on_adding_sheet_eV": -0.381, "rigid_work_of_separation_J_per_m2": 0.33, "spacing_between_outer_planes_A": 3.429}, "cells": [{"contact_thickness": "2 layers", "contact_strains": [0.0057, 0.0057], "area_A2": 122.51, "weight": 0.856, "values": {"electron_barrier_eV": 1.183, "hole_barrier_eV": 0.566, "work_function_of_slab_underside_eV": 5.091, "vacuum_level_change_on_adding_sheet_eV": -0.414, "rigid_work_of_separation_J_per_m2": 0.336, "spacing_between_outer_planes_A": 3.4}, "largest_force_eV_per_A": 0.013, "structure_from_learned_potential": {"cell_A": [[-3.299, 11.427, 0.0], [-8.247, -8.57, 0.0], [0.0, 0.0, 28.851]], "symbols": ["W", "Se", "Se", "W", "Se", "Se", "W", "Se", "Se", "W", "Se", "Se", "W", "Se", "Se", "W", "Se", "Se", "W", "Se", "Se", "W", "Se", "Se", "W", "Se", "Se", "W", "Se", "Se", "W", "Se", "Se", "W", "Se", "Se", "W", "Se", "Se", "Te", "Te", "Te", "Te", "Te", "Te", "Te", "Te", "Te", "Ir", "Ir", "Ir", "Ir", "Ir", "Ir", "Ir", "Ir", "Ir", "Te", "Te", "Te", "Te", "Te", "Te", "Te", "Te", "Te", "Te", "Te", "Te", "Te", "Te", "Te", "Te", "Te", "Te", "Ir", "Ir", "Ir", "Ir", "Ir", "Ir", "Ir", "Ir", "Ir", "Te", "Te", "Te", "Te", "Te", "Te", "Te", "Te", "Te"], "positions_A": [[-13.909, -0.494, 20.162], [-13.901, 1.408, 21.835], [-13.906, 1.42, 18.501], [-15.552, 2.365, 20.182], [-15.553, 4.269, 21.851], [-15.563, 4.274, 18.527], [-17.211, 5.218, 20.192], [-17.213, 7.13, 21.843], [-17.215, 7.111, 18.517], [-12.258, 2.365, 20.164], [-12.254, 4.269, 21.83], [-12.267, 4.272, 18.498], [-13.91, 5.226, 20.176], [-13.908, 7.13, 21.834], [-13.919, 7.128, 18.504], [-15.565, 8.079, 20.171], [-15.56, 9.983, 21.831], [-15.56, 9.977, 18.495], [-10.611, 5.22, 20.157], [-10.609, 7.121, 21.825], [-10.606, 7.125, 18.489], [-12.258, 8.074, 20.161], [-12.263, 9.974, 21.833], [-12.248, 9.98, 18.502], [-13.91, 10.929, 20.163], [-13.912, 12.833, 21.832], [-13.904, 12.831, 18.497], [-7.319, 5.216, 20.168], [-7.312, 7.123, 21.828], [-7.307, 7.119, 18.496], [-8.959, 8.073, 20.162], [-8.956, 9.972, 21.84], [-8.946, 9.988, 18.513], [-10.606, 10.926, 20.18], [-10.617, 12.832, 21.848], [-10.601, 12.827, 18.525], [-12.263, 13.784, 20.172], [-12.266, 15.694, 21.83], [-12.259, 15.679, 18.497], [-2.175, 7.65, 15.125], [-4.89, 4.793, 15.078], [-1.047, 3.818, 15.1], [-7.689, 1.961, 15.058], [-3.812, 0.947, 15.05], [0.028, 0.025, 15.119], [-6.601, -1.898, 15.076], [-6.032, 8.573, 15.114], [-8.775, 5.755, 15.101], [-2.684, 5.426, 13.738], [-5.463, 2.565, 13.731], [-1.602, 1.603, 13.724], [-8.239, -0.289, 13.734], [-4.38, -1.285, 13.728], [-3.829, 9.226, 13.756], [-7.12, -4.116, 13.698], [-6.57, 6.362, 13.73], [-9.346, 3.542, 13.719], [-8.753, -2.503, 12.346], [-3.257, 3.205, 12.377], [-7.682, -6.32, 12.32], [-6.021, 0.334, 12.381], [-2.178, -0.622, 12.374], [-9.887, 1.304, 12.375], [-4.913, -3.492, 12.343], [-4.358, 7.003, 12.384], [-7.125, 4.142, 12.366], [-2.199, 7.618, 9.732], [-4.948, 4.761, 9.732], [-1.1, 3.809, 9.732], [-7.697, 1.904, 9.732], [-3.849, 0.952, 9.732], [0.0, 0.0, 9.732], [-6.598, -1.904, 9.732], [-6.048, 8.57, 9.732], [-8.797, 5.714, 9.732], [-2.749, 5.396, 8.393], [-5.498, 2.539, 8.393], [-1.649, 1.587, 8.393], [-8.247, -0.317, 8.393], [-4.398, -1.27, 8.393], [-3.849, 9.205, 8.393], [-7.147, -4.126, 8.393], [-6.598, 6.348, 8.393], [-9.346, 3.492, 8.393], [-8.797, -2.539, 7.0], [-3.299, 3.174, 7.0], [-7.697, -6.348, 7.0], [-6.048, 0.317, 7.0], [-2.199, -0.635, 7.0], [-9.896, 1.27, 7.0], [-4.948, -3.492, 7.0], [-4.398, 6.983, 7.0], [-7.147, 4.126, 7.0]]}, "structure_after_dft": {"cell_A": [[-3.299, 11.427, 0.0], [-8.247, -8.57, 0.0], [0.0, 0.0, 28.851]], "symbols": ["W", "Se", "Se", "W", "Se", "Se", "W", "Se", "Se", "W", "Se", "Se", "W", "Se", "Se", "W", "Se", "Se", "W", "Se", "Se", "W", "Se", "Se", "W", "Se", "Se", "W", "Se", "Se", "W", "Se", "Se", "W", "Se", "Se", "W", "Se", "Se", "Te", "Te", "Te", "Te", "Te", "Te", "Te", "Te", "Te", "Ir", "Ir", "Ir", "Ir", "Ir", "Ir", "Ir", "Ir", "Ir", "Te", "Te", "Te", "Te", "Te", "Te", "Te", "Te", "Te", "Te", "Te", "Te", "Te", "Te", "Te", "Te", "Te", "Te", "Ir", "Ir", "Ir", "Ir", "Ir", "Ir", "Ir", "Ir", "Ir", "Te", "Te", "Te", "Te", "Te", "Te", "Te", "Te", "Te"], "positions_A": [[-13.909, -0.489, 20.128], [-13.892, 1.408, 21.806], [-13.908, 1.428, 18.473], [-15.548, 2.369, 20.162], [-15.547, 4.271, 21.836], [-15.566, 4.28, 18.518], [-17.211, 5.218, 20.182], [-17.216, 7.138, 21.825], [-17.222, 7.106, 18.502], [-12.252, 2.366, 20.132], [-12.249, 4.268, 21.803], [-12.269, 4.277, 18.47], [-13.908, 5.228, 20.154], [-13.909, 7.135, 21.809], [-13.926, 7.126, 18.478], [-15.569, 8.079, 20.145], [-15.561, 9.988, 21.797], [-15.564, 9.975, 18.459], [-10.609, 5.219, 20.127], [-10.609, 7.122, 21.794], [-10.606, 7.126, 18.458], [-12.26, 8.073, 20.13], [-12.266, 9.97, 21.804], [-12.244, 9.979, 18.47], [-13.908, 10.926, 20.128], [-13.912, 12.827, 21.8], [-13.898, 12.832, 18.465], [-7.32, 5.219, 20.144], [-7.31, 7.129, 21.799], [-7.311, 7.12, 18.464], [-8.957, 8.076, 20.133], [-8.952, 9.97, 21.818], [-8.942, 9.994, 18.493], [-10.603, 10.923, 20.159], [-10.619, 12.827, 21.832], [-10.594, 12.826, 18.512], [-12.258, 13.78, 20.148], [-12.268, 15.693, 21.805], [-12.257, 15.676, 18.473], [-2.2, 7.63, 15.106], [-4.917, 4.773, 15.07], [-1.074, 3.803, 15.082], [-7.712, 1.932, 15.053], [-3.843, 0.932, 15.045], [-0.003, 0.003, 15.095], [-6.62, -1.917, 15.073], [-6.052, 8.552, 15.102], [-8.796, 5.729, 15.087], [-2.718, 5.407, 13.766], [-5.491, 2.546, 13.767], [-1.64, 1.586, 13.755], [-8.257, -0.308, 13.767], [-4.406, -1.299, 13.766], [-3.855, 9.204, 13.778], [-7.141, -4.131, 13.734], [-6.592, 6.342, 13.761], [-9.364, 3.516, 13.754], [-8.781, -2.525, 12.361], [-3.289, 3.187, 12.378], [-7.708, -6.342, 12.346], [-6.046, 0.314, 12.384], [-2.205, -0.643, 12.38], [-9.911, 1.28, 12.381], [-4.936, -3.509, 12.356], [-4.386, 6.983, 12.381], [-7.151, 4.124, 12.371], [-2.199, 7.618, 9.766], [-4.948, 4.761, 9.766], [-1.1, 3.809, 9.766], [-7.697, 1.904, 9.766], [-3.849, 0.952, 9.766], [0.0, 0.0, 9.766], [-6.598, -1.904, 9.766], [-6.048, 8.57, 9.766], [-8.797, 5.714, 9.766], [-2.749, 5.396, 8.4], [-5.498, 2.539, 8.4], [-1.649, 1.587, 8.4], [-8.247, -0.317, 8.4], [-4.398, -1.27, 8.4], [-3.849, 9.205, 8.4], [-7.147, -4.126, 8.4], [-6.598, 6.348, 8.4], [-9.346, 3.492, 8.4], [-8.797, -2.539, 7.04], [-3.299, 3.174, 7.04], [-7.697, -6.348, 7.04], [-6.048, 0.317, 7.04], [-2.199, -0.635, 7.04], [-9.896, 1.27, 7.04], [-4.948, -3.492, 7.04], [-4.398, 6.983, 7.04], [-7.147, 4.126, 7.04]]}}, {"contact_thickness": "2 layers", "contact_strains": [-0.0338, -0.0338], "area_A2": 37.7, "weight": 0.144, "values": {"electron_barrier_eV": 1.386, "hole_barrier_eV": 0.363, "work_function_of_slab_underside_eV": 5.06, "vacuum_level_change_on_adding_sheet_eV": -0.181, "rigid_work_of_separation_J_per_m2": 0.291, "spacing_between_outer_planes_A": 3.596}, "largest_force_eV_per_A": 0.039, "structure_from_learned_potential": {"cell_A": [[6.598, 0.0, 0.0], [-3.299, 5.714, 0.0], [0.0, 0.0, 29.505]], "symbols": ["W", "Se", "Se", "W", "Se", "Se", "W", "Se", "Se", "W", "Se", "Se", "Te", "Te", "Te", "Ir", "Ir", "Ir", "Te", "Te", "Te", "Te", "Te", "Te", "Ir", "Ir", "Ir", "Te", "Te", "Te"], "positions_A": [[3.329, 5.624, 20.838], [3.33, 7.529, 22.505], [3.331, 7.527, 19.172], [1.682, 8.482, 20.839], [1.681, 10.385, 22.504], [1.68, 10.386, 19.172], [6.629, 5.621, 20.839], [6.629, 7.528, 22.503], [6.631, 7.527, 19.183], [4.976, 8.482, 20.839], [4.98, 10.385, 22.505], [4.984, 10.385, 19.172], [0.013, 0.008, 15.629], [3.309, 1.918, 15.568], [0.012, 3.818, 15.646], [1.085, 1.919, 14.132], [-2.165, 3.837, 14.131], [1.119, 5.699, 14.136], [-1.105, 1.91, 12.671], [2.223, 3.81, 12.675], [2.216, 0.03, 12.672], [0.0, 0.0, 9.95], [3.299, 1.904, 9.95], [0.0, 3.809, 9.95], [1.1, 1.904, 8.508], [-2.199, 3.809, 8.508], [1.1, 5.714, 8.508], [-1.1, 1.904, 7.0], [2.199, 3.809, 7.0], [2.199, 0.0, 7.0]]}, "structure_after_dft": {"cell_A": [[6.598, 0.0, 0.0], [-3.299, 5.714, 0.0], [0.0, 0.0, 29.505]], "symbols": ["W", "Se", "Se", "W", "Se", "Se", "W", "Se", "Se", "W", "Se", "Se", "Te", "Te", "Te", "Ir", "Ir", "Ir", "Te", "Te", "Te", "Te", "Te", "Te", "Ir", "Ir", "Ir", "Te", "Te", "Te"], "positions_A": [[3.331, 5.624, 20.849], [3.332, 7.528, 22.517], [3.332, 7.529, 19.181], [1.684, 8.481, 20.852], [1.68, 10.385, 22.517], [1.679, 10.385, 19.181], [6.63, 5.619, 20.852], [6.63, 7.527, 22.518], [6.63, 7.526, 19.202], [4.979, 8.482, 20.852], [4.982, 10.385, 22.517], [4.982, 10.385, 19.181], [0.001, -0.0, 15.612], [3.298, 1.911, 15.551], [0.001, 3.81, 15.609], [1.074, 1.904, 14.106], [-2.182, 3.834, 14.104], [1.11, 5.695, 14.108], [-1.114, 1.904, 12.678], [2.206, 3.798, 12.684], [2.208, 0.015, 12.676], [0.0, 0.0, 9.92], [3.299, 1.904, 9.92], [0.0, 3.809, 9.92], [1.1, 1.904, 8.51], [-2.199, 3.809, 8.51], [1.1, 5.714, 8.51], [-1.1, 1.904, 7.007], [2.199, 3.809, 7.007], [2.199, 0.0, 7.007]]}}], "run_times": ["starting structure from the learned potential PET-MAD, 2 runs (30 to 93 atoms): 23 to 36 s each on 16 vCPUs (AMD EPYC, Intel Xeon).", "r²SCAN+rVV10 relaxation in our DFT code, 2 runs (30 to 93 atoms): 199 to 1,304 s each on 16 vCPUs (AMD EPYC, Intel Xeon).", "r²SCAN+rVV10 single point in our DFT code (93 atoms): 196 s on 60 vCPUs (AMD EPYC).", "r²SCAN+rVV10 single points on the whole and its two parts in our DFT code (93 atoms): 302 s on 16 vCPUs (AMD EPYC).", "r²SCAN+rVV10 single point in our DFT code (30 atoms): 163 s on 16 vCPUs (Intel Xeon).", "r²SCAN+rVV10 single points on the whole and its two parts in our DFT code (30 atoms): 53 s on 16 vCPUs (AMD EPYC)."]}